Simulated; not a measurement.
{"formula": "Ca2ZnO3", "space_group": "Cmc2_1", "property": "shifts of the vibrations at Γ with pressure", "method": {"name": "harmonic modes at Γ, from force constants by perturbation theory in r²SCAN, in cells with 2% less and more volume, with the shape and atoms relaxed", "program": "The DFT code, with our own scripts for the modes and their slopes", "known_error": "In our tests on 14 insulators without moments, half of 62 measured slopes, all under 10 cm⁻¹ per GPa, were met within 0.4, and nine in ten within 1.1."}, "notes": ["A Grüneisen parameter is −d ln ν/d ln V, and a slope is that times the frequency over the bulk modulus, both at zero pressure and 0 K.", "In our tests, two codes' Grüneisen parameters differed by up to 0.15 for lines above 170 cm⁻¹, and mostly by up to 0.4 for those from 90 to 150, and none under 90 was compared. For a line near 90 cm⁻¹ that pressure softens fast, they were −5.9 and −4.4.", "Polar modes are taken at their transverse frequencies.", "The remaining notes are on the crystal's structure and ground state.", "The gap in r²SCAN is typically 20 to 30% too narrow, by our tests."], "values": {"highest_mode_slope_cm-1_per_GPa": 5.3, "highest_mode_gruneisen_parameter": 0.98, "least_gruneisen_parameter_of_modes_from_50_cm-1": -1.4, "modes": [{"frequency_cm-1": 127, "symmetry": "A2", "allowed_in": "Raman", "gruneisen_parameter": -1.4, "slope_cm-1_per_GPa": -1.8, "kinetic_energy_and_motion": "Zn 47%, Ca 36%, O 17%"}, {"frequency_cm-1": 140, "symmetry": "B2", "allowed_in": "Raman and infrared", "gruneisen_parameter": -1.1, "slope_cm-1_per_GPa": -1.5, "kinetic_energy_and_motion": "Ca 47%, Zn 33%, O 20%"}, {"frequency_cm-1": 153, "symmetry": "A1", "allowed_in": "Raman and infrared", "gruneisen_parameter": 0.6, "slope_cm-1_per_GPa": 0.9, "kinetic_energy_and_motion": "Zn 53%, Ca 32%, O 15%"}, {"frequency_cm-1": 157, "symmetry": "A2", "allowed_in": "Raman", "gruneisen_parameter": 0.3, "slope_cm-1_per_GPa": 0.5, "kinetic_energy_and_motion": "Ca 47%, Zn 33%, O 20%"}, {"frequency_cm-1": 165, "symmetry": "B2", "allowed_in": "Raman and infrared", "gruneisen_parameter": -0.5, "slope_cm-1_per_GPa": -0.8, "kinetic_energy_and_motion": "Zn 88%"}, {"frequency_cm-1": 175, "symmetry": "A1", "allowed_in": "Raman and infrared", "gruneisen_parameter": 0.37, "slope_cm-1_per_GPa": 0.7, "kinetic_energy_and_motion": "Zn 59%, Ca 35%"}, {"frequency_cm-1": 201, "symmetry": "B1", "allowed_in": "Raman and infrared", "gruneisen_parameter": 0.87, "slope_cm-1_per_GPa": 1.8, "kinetic_energy_and_motion": "Ca 84%"}, {"frequency_cm-1": 201, "symmetry": "A2", "allowed_in": "Raman", "gruneisen_parameter": 0.86, "slope_cm-1_per_GPa": 1.7, "kinetic_energy_and_motion": "Ca 89%"}, {"frequency_cm-1": 215, "symmetry": "B1", "allowed_in": "Raman and infrared", "gruneisen_parameter": 1.21, "slope_cm-1_per_GPa": 2.6, "kinetic_energy_and_motion": "Zn 54%, Ca 36%"}, {"frequency_cm-1": 239, "symmetry": "A2", "allowed_in": "Raman", "gruneisen_parameter": 1.51, "slope_cm-1_per_GPa": 3.6, "kinetic_energy_and_motion": "Ca 77%"}, {"frequency_cm-1": 256, "symmetry": "A1", "allowed_in": "Raman and infrared", "gruneisen_parameter": 0.48, "slope_cm-1_per_GPa": 1.2, "kinetic_energy_and_motion": "O 41%, Ca 30%, Zn 29%"}, {"frequency_cm-1": 262, "symmetry": "B2", "allowed_in": "Raman and infrared", "gruneisen_parameter": 1.84, "slope_cm-1_per_GPa": 4.8, "kinetic_energy_and_motion": "Ca 82%"}, {"frequency_cm-1": 268, "symmetry": "A1", "allowed_in": "Raman and infrared", "gruneisen_parameter": 1.41, "slope_cm-1_per_GPa": 3.8, "kinetic_energy_and_motion": "Ca 46%, O 38%, Zn 16%"}, {"frequency_cm-1": 275, "symmetry": "B1", "allowed_in": "Raman and infrared", "gruneisen_parameter": 1.11, "slope_cm-1_per_GPa": 3.1, "kinetic_energy_and_motion": "Ca 87%"}, {"frequency_cm-1": 287, "symmetry": "B2", "allowed_in": "Raman and infrared", "gruneisen_parameter": 1.15, "slope_cm-1_per_GPa": 3.3, "kinetic_energy_and_motion": "Ca 75%, Zn 20%"}, {"frequency_cm-1": 301, "symmetry": "A1", "allowed_in": "Raman and infrared", "gruneisen_parameter": 1.17, "slope_cm-1_per_GPa": 3.5, "kinetic_energy_and_motion": "Ca 86%"}, {"frequency_cm-1": 311, "symmetry": "B1", "allowed_in": "Raman and infrared", "gruneisen_parameter": 3.07, "slope_cm-1_per_GPa": 9.6, "kinetic_energy_and_motion": "O 88%"}, {"frequency_cm-1": 315, "symmetry": "A2", "allowed_in": "Raman", "gruneisen_parameter": 2.91, "slope_cm-1_per_GPa": 9.2, "kinetic_energy_and_motion": "O 89%"}, {"frequency_cm-1": 333, "symmetry": "A1", "allowed_in": "Raman and infrared", "gruneisen_parameter": 0.98, "slope_cm-1_per_GPa": 3.3, "kinetic_energy_and_motion": "O 87%"}, {"frequency_cm-1": 333, "symmetry": "B2", "allowed_in": "Raman and infrared", "gruneisen_parameter": 1.49, "slope_cm-1_per_GPa": 5.0, "kinetic_energy_and_motion": "O 95%"}, {"frequency_cm-1": 362, "symmetry": "B2", "allowed_in": "Raman and infrared", "gruneisen_parameter": 1.61, "slope_cm-1_per_GPa": 5.9, "kinetic_energy_and_motion": "O 73%, Ca 27%"}, {"frequency_cm-1": 375, "symmetry": "A1", "allowed_in": "Raman and infrared", "gruneisen_parameter": 1.53, "slope_cm-1_per_GPa": 5.7, "kinetic_energy_and_motion": "O 88%"}, {"frequency_cm-1": 378, "symmetry": "B1", "allowed_in": "Raman and infrared", "gruneisen_parameter": 1.44, "slope_cm-1_per_GPa": 5.5, "kinetic_energy_and_motion": "O 77%, Ca 22%"}, {"frequency_cm-1": 380, "symmetry": "A2", "allowed_in": "Raman", "gruneisen_parameter": 1.44, "slope_cm-1_per_GPa": 5.5, "kinetic_energy_and_motion": "O 79%, Ca 21%"}, {"frequency_cm-1": 386, "symmetry": "A2", "allowed_in": "Raman", "gruneisen_parameter": 1.86, "slope_cm-1_per_GPa": 7.2, "kinetic_energy_and_motion": "O 92%; stretches Zn–O"}, {"frequency_cm-1": 417, "symmetry": "B2", "allowed_in": "Raman and infrared", "gruneisen_parameter": 0.88, "slope_cm-1_per_GPa": 3.7, "kinetic_energy_and_motion": "O 93%; stretches Zn–O"}, {"frequency_cm-1": 420, "symmetry": "B1", "allowed_in": "Raman and infrared", "gruneisen_parameter": 1.27, "slope_cm-1_per_GPa": 5.4, "kinetic_energy_and_motion": "O 93%; stretches Zn–O"}, {"frequency_cm-1": 427, "symmetry": "B2", "allowed_in": "Raman and infrared", "gruneisen_parameter": 1.12, "slope_cm-1_per_GPa": 4.8, "kinetic_energy_and_motion": "O 84%; stretches Zn–O"}, {"frequency_cm-1": 448, "symmetry": "A2", "allowed_in": "Raman", "gruneisen_parameter": 1.24, "slope_cm-1_per_GPa": 5.6, "kinetic_energy_and_motion": "O 84%, Ca 16%"}, {"frequency_cm-1": 464, "symmetry": "B1", "allowed_in": "Raman and infrared", "gruneisen_parameter": 1.27, "slope_cm-1_per_GPa": 5.9, "kinetic_energy_and_motion": "O 86%"}, {"frequency_cm-1": 465, "symmetry": "A1", "allowed_in": "Raman and infrared", "gruneisen_parameter": 1.18, "slope_cm-1_per_GPa": 5.5, "kinetic_energy_and_motion": "O 95%; stretches Zn–O"}, {"frequency_cm-1": 543, "symmetry": "A1", "allowed_in": "Raman and infrared", "gruneisen_parameter": 1.34, "slope_cm-1_per_GPa": 7.3, "kinetic_energy_and_motion": "O 92%; stretches Zn–O"}, {"frequency_cm-1": 544, "symmetry": "B2", "allowed_in": "Raman and infrared", "gruneisen_parameter": 0.98, "slope_cm-1_per_GPa": 5.3, "kinetic_energy_and_motion": "O 96%; stretches Zn–O"}], "bulk_modulus_GPa": 100, "percent_change_of_axes_for_1_percent_of_volume": {"a": 0.32, "b": 0.19, "c": 0.49}}, "structure": {"cell": {"a": 11.246, "b": 6.483, "c": 4.83}, "sites": [["Ca", "8b", 0.1601, 0.1772, 0], ["Zn", "4a", 0, 0.3382, 0.4701], ["O", "4a", 0, 0.3683, 0.051], ["O", "8b", 0.1536, 0.1766, 0.5095]], "relaxed_in": "r²SCAN", "starting_structure": "a calculated one from the Alexandria database"}, "ground_state": {"method": "r²SCAN", "program": "dft", "energy_above_hull_meV_per_atom": 100, "magnetic_order": "none"}, "notes_on_the_results": {"notes": ["A separate calculation of its harmonic spectrum, by frozen waves, found no imaginary mode at its own wavevectors."]}, "run_times": {"this_property": ["r²SCAN relaxation in a fixed cell, 8 runs (12 atoms, 252 k-points): from 9 s (1 step) to 20 s (4 steps) on 16 vCPUs (AMD EPYC), summing to 2.1 min.", "r²SCAN DFPT Γ-point phonons with their ground state, 3 runs (12 atoms, 48 k-points): 23 to 33 s each on 16 vCPUs (Intel Xeon), summing to 83 s.", "Together these used 55 vCPU-minutes."]}}